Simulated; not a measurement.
{"formula": "Tm3B5O12", "space_group": "Pmna", "property": "point defect", "of": {"defect": "Be on B's site", "site": ["B", "8i", 0.2019, 0.4678, 0.1509]}, "method": {"name": "HSE06 supercell at one k-point, with the atoms held where r²SCAN left them after a search in PBEsol, and corrected for its size", "program": "VASP 6.6.1, with our DFT code for the band gap and the permittivities, and pydefect 0.10.1 for the correction", "known_error": "Only two deep acceptors' levels were checked, which were 0.06 and 0.13 eV deeper than measured; it binds localised holes less deeply than our study in r²SCAN, by up to 2 eV in the widest gaps."}, "notes": ["Only the nearest neighbours are listed, so longer bonds may be left out.", "The remaining notes are on the crystal's structure and ground state.", "The measured crystal that matches it was made under high pressure, and may be only metastable at normal pressure.", "Tm is calculated as trivalent, with its 4f electrons held in the core, so their moment and levels are left out. Its PAW file is pslibrary's, regenerated with an added f projector that was set by agreement with VASP.", "The gap in r²SCAN is usually too narrow, but the 4f levels that are left out, above all Pr's and Tb's, can really lie inside a wide gap, and make the real one narrower still."], "caution": "Some of these results are doubtful; see the notes after them.", "values": {"host_band_gap_eV": 7.17, "stable_charges": [0, -1], "further_charges_may_be_stable": true, "transition_levels": [{"charges": "0/-1", "above_valence_band_eV": 0.85, "below_conduction_band_eV": 6.32}]}, "structure": {"cell": {"a": 12.738, "b": 4.569, "c": 12.42}, "sites": [["Tm", "4e", 0.1323, 0, 0], ["Tm", "8i", 0.1354, -0.0019, 0.3065], ["B", "4f", 0.3384, 0.5, 0], ["B", "4h", 0, 0.4567, 0.6263], ["B", "4h", 0, 0.4626, 0.8506], ["B", "8i", 0.2019, 0.4678, 0.1509], ["O", "4g", 0.25, 0.3402, 0.25], ["O", "4h", 0, 0.2417, 0.9301], ["O", "4h", 0, 0.2399, 0.3602], ["O", "4h", 0, 0.3034, 0.7386], ["O", "8i", 0.095, 0.3392, 0.1452], ["O", "8i", 0.0959, 0.3346, 0.5743], ["O", "8i", 0.2042, 0.2212, 0.8483], ["O", "8i", 0.2332, 0.3085, 0.4356]], "relaxed_in": "r²SCAN", "starting_structure": "a measured one from the Crystallography Open Database"}, "ground_state": {"method": "r²SCAN", "program": "our DFT code", "energy_above_hull_meV_per_atom": 5, "magnetic_order_without_4f_moments": "none"}, "notes_on_the_results": {"notes": ["Charges from +1 to −1 were calculated, in a supercell of 160 atoms whose images lie 9.1 Å apart. There, at one mean-value k-point, away from Γ, VASP relaxed nine defect structures with PBEsol, and then, with r²SCAN, the best at each charge that the defect held. A relaxation stops, often at its first step in the second functional, once it is predicted to gain under 4 meV more in the first or 8 meV in the second, and that gain is counted. One that runs out of steps may have up to 50 meV left. The size correction (after Kumagai and Oba) uses a static permittivity of 9.5 to 9.9 by axis. Of three sites it is on the one that is lowest at a charge of −1, by 0.10 and 0.26 eV in PBEsol. Its other charges were started only there, and on another site its levels may differ. Of the four sites that B has, only three were calculated.", "VASP then ran HSE06 on two of the defect's structures and on the perfect cell, with the atoms held. Those are the states that were stable in r²SCAN or might become so, and the hybrid hasn't tested any other charge. The valence-band top is the perfect cell's highest level, moved by r²SCAN's step from its k-point to the true top, and the gap of 7.2 eV is HSE06's by our DFT code. The 4f electrons of Tm are held in the core, so any band edge, level or trapping that they would bring is left out.", "As the Fermi level rises through the gap, the defect's charge goes from 0 to −1. (0/−1) lies 0.85 eV above the valence-band top and 6.32 eV below the conduction-band bottom. No positive state was found to be stable in the gap (but no starting structure put a second hole into the first one's distortion).", "Counting from the valence-band top, the study from r²SCAN's energies, in the same gap, has (0/−1) at 1.50 eV. That study's energy at a charge of 0 isn't plain r²SCAN's, whose self-interaction tends to spread a carrier. The trapped hole's energy is taken from its orbital, as calculated in the same structure without that carrier.", "At a charge of −1, it has 4 O at 1.56 to 1.68 Å, where B had 4 O at 1.42 to 1.54 Å. At a charge of 0, with one unpaired electron and 69% of the atoms' spin on one O, it has 4 O at 1.57 to 1.68 Å, where B had 4 O at 1.42 to 1.54 Å.", "With self-interaction taken out, the study in r²SCAN traps a hole 1.50 eV from the valence-band top, at a charge of 0. Methods can differ by half an eV or more on such a carrier, even on one structure.", "HSE06 often makes so wide a gap too narrow, by a few tenths of an eV or, in the widest, by over 2 eV, so levels may lie further from one edge or both than is given, and one just inside the true gap may be missed."]}, "run_times": {"this_property": ["Our DFT code, r²SCAN single point (80 atoms, 12 k-points): 53 s on 16 vCPUs (Intel Xeon).", "Our DFT code, HSE06 single point with band energies (80 atoms, 8 k-points, bands at 2 k-points): 10 min on 32 vCPUs (Intel Xeon).", "Our DFT code, r²SCAN single point with band energies (80 atoms, 32 k-points, bands at 4 k-points): 40 s on 16 vCPUs (Intel Xeon).", "Our DFT code, r²SCAN DFPT Γ-point phonons, permittivity and Born charges with their ground state (80 atoms, 12 k-points): 76 min on 16 vCPUs (Intel Xeon).", "pydefect, finite-size charge corrections, 18 runs: 2 to 11 s each on 4 vCPUs, summing to 79 s.", "Its runs, timed or not, include those on the perfect crystal, and the semilocal search for the defect's structures."]}}